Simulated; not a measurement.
{"step": "cyclo[CCHCHCH(O)CHCH]* + O* → cyclo[CCCHCH(O)CHCH]* + OH*", "face": "Mo(110)", "about": "Part of a network of reactions for the thermal atomic layer deposition of Mo on itself. The slab was cut from the crystal at rev-vdW-DF2's lattice (a = 3.149 Å), and is 6.7 Å thick, with its lowest 50% of atoms held. In rev-vdW-DF2's tests of this slab with Cl, CO and an adatom, a finer k-mesh than the energies' moved an energy of adsorption by up to 0.03 eV (1.5%), a wider cell (where the site was the same) by 0.02 eV (0.8%), and more held layers by 0.02 eV (0.9%), where the percentages are of those energies' mean size. ", "method": "Plane-wave PAW DFT in our DFT code. rev-vdW-DF2 made the structures and vibrations, from starts that learned potentials proposed, and r²SCAN+rVV10, optB88-vdW and RPBE are single points on those structures. optB88-vdW is close kin to rev-vdW-DF2, so their agreement shows little, and RPBE has no dispersion, so it binds large fragments too weakly. A star marks what is adsorbed. Each fragment is alone in its cell on a clean face, where a film that grows is crowded and rough. Energies are electronic, with no zero-point energy unless they say so. The slab is Mo64, with its lowest 32 atoms held, in a cell of 1.12 nm² by 22.5 Å, with a dipole correction. Its k-mesh is 2×2 shifted for structures and 3×3 for energies, which are extrapolated from a Gaussian smearing of 0.2 eV. Each energy had a search for lower electronic states. rev-vdW-DF2's also tested for a magnet, and the other methods have spin only where it found one. Wavenumbers are with the slab held still, so by the reduced mass the stretch of a bond to one of its atoms is too low, by up to about half where that atom is much the lighter. Reactants and products are each at their lowest found, and apart, from runs that aren't among those timed here. Atoms count as bonded within 1.22 times the sum of their covalent radii plus 0.1 Å, and hollows of different stacking aren't told apart.", "search": "The learned potential PET-MAD began 18 scans and 40 guesses with the bonds half made, and refined the lowest, which it also tried at 24 other places. Another learned potential climbed from 32 copies of the lowest tops. DFT tried 3 of the lowest paths, and a lower one may exist. Moves between sites and conformers are taken to be faster than the step. One calculator jumped between all these structures, which is the likely cause of any warning on its trajectory's energy.", "known_errors": ["Against 15 barriers of small molecules on Ru, Rh, Ir and NiAl, derived from measurements (three are those of functionals that match molecular beams, one of them RPBE), the mean absolute error was 0.41 eV (46% of the mean size) in rev-vdW-DF2, 0.50 (55%) in r²SCAN+rVV10, 0.35 (39%) in optB88-vdW and 0.16 (18%) in RPBE. On average rev-vdW-DF2 put the 7 from the gas 0.56 eV (77%) too low, the 5 splittings on the surface 0.29 eV (31%) too low and the 3 recombinations 0.28 eV (22%) too high. In rev-vdW-DF2, 29 differences between them of over 0.2 eV (0.87 on average) were 58% off, and 86% had the right sign. So rev-vdW-DF2 missed our pass mark (0.2 eV and 25%, with differences under 50% off and 85% right in sign). RPBE met it. Trends between faces are barely tested. No measured case had a halogen, a precursor or a large ligand, or was on Mo or a silicide.", "A random 162 steps were searched again on PET-MAD alone, about three times as hard and from another seed. In rev-vdW-DF2 its top was over 0.1 eV lower (about 14% of a typical barrier) in 24, and that much higher in 11. Only 10 of the lower ones were converged saddles that lead to the products, and those were at most 0.5 eV lower.", "As a test of the program alone, VASP made r²SCAN+rVV10 single points on the same structures for 1099 steps of smaller fragments without spin. Its barriers differed from our DFT code's by a mean 0.004 eV (0.6% of their mean size), and by at most 0.03."], "outcome": "The top is a saddle that was converged on DFT's forces, with a negative curvature along its mode. DFT relaxations from its two sides gave the structures before and after it. Those could stop at 0.05 eV/Å, so either may be a shelf and no true minimum.", "top_above_the_reactants_eV": {"rev-vdW-DF2": 1.41, "r²SCAN+rVV10": 1.48, "optB88-vdW": 1.47, "RPBE": 1.46, "range": "0.07 eV, 5% of their mean size (0.07 eV without RPBE)"}, "reaction_energy_eV": {"rev-vdW-DF2": 0.53, "r²SCAN+rVV10": 0.5, "optB88-vdW": 0.56, "RPBE": 0.53, "range": "0.06 eV, 11% of their mean size (0.06 eV without RPBE)", "signs": "agree"}, "rates": {"about": "By transition-state theory, at kT/h over the highest in free energy of the top and the two sides, with no tunnelling, diffusion or count of equivalent paths. Where two fragments meet, a constant is per site, and is to be multiplied by both coverages. The adsorbate's atoms vibrate harmonically on a rigid slab, with imaginary modes and those under 50 cm⁻¹ raised to that, which understates the entropy of what is loosely bound.", "°C": [200, 300, 400], "forward": {"rev-vdW-DF2_zero_point_change_to_the_top_eV": -0.12, "rev-vdW-DF2_prefactor_over_the_top_at_300_°C_per_s": "6.9e+12", "log10_rate_constant_per_s": {"rev-vdW-DF2": [-1.0, 1.4, 3.2], "r²SCAN+rVV10": [-1.7, 0.9, 2.7], "optB88-vdW": [-1.6, 1.0, 2.8], "RPBE": [-1.6, 1.0, 2.8], "range": [0.7, 0.5, 0.5], "range_without_RPBE": [0.7, 0.5, 0.5]}}, "backward": {"rev-vdW-DF2_zero_point_change_to_the_top_eV": -0.13, "rev-vdW-DF2_prefactor_over_the_top_at_300_°C_per_s": "6.4e+12", "log10_rate_constant_per_s": {"rev-vdW-DF2": [4.8, 6.2, 7.2], "r²SCAN+rVV10": [3.8, 5.4, 6.5], "optB88-vdW": [4.5, 6.0, 7.0], "RPBE": [4.2, 5.8, 6.8], "range": [1.0, 0.8, 0.7], "range_without_RPBE": [1.0, 0.8, 0.7]}}}, "in_rev-vdW-DF2": {"apart": {"cyclo[CCHCHCH(O)CHCH]*": "O to 2 Mo; C to 2 Mo (×2); C to 1 Mo (×2); C to 3 Mo", "O*": "O to 3 Mo", "OH*": "O to 3 Mo", "cyclo[CCCHCH(O)CHCH]*": "O to 2 Mo; C to 1 Mo (×3); C to 3 Mo (×2)"}, "along_the_path": {"before": {"eV_against_the_top_on_the_structures_mesh": -1.22, "parting_C9–H10_Å": 1.1, "forming_H10–O13_Å": 2.19, "bonded": "O to 2 Mo; C to 2 Mo (×2); C to 1 Mo (×2); C to 3 Mo; O to 3 Mo"}, "top": {"eV_against_the_top_on_the_structures_mesh": 0.0, "parting_C9–H10_Å": 1.58, "forming_H10–O13_Å": 1.21, "bonded": "O to 2 Mo; C to 2 Mo (×2); C to 1 Mo (×2); C to 3 Mo; H to 1 Mo; O to 3 Mo"}, "after": {"eV_against_the_top_on_the_structures_mesh": -0.73, "parting_C9–H10_Å": 3.23, "forming_H10–O13_Å": 0.97, "bonded": "O to 2 Mo; C to 1 Mo (×3); C to 3 Mo (×2); O to 3 Mo"}}, "at_the_top": {"bonds_to_the_slab_Å": {"O1–Mo(s)": [2.09, 2.13], "C4–Mo(s)": [2.37, 2.7], "C6–Mo(s)": [2.23], "C8–Mo(s)": [2.23, 2.25, 2.55], "C9–Mo(s)": [2.16, 2.38], "H10–Mo(s)": [2.02], "C11–Mo(s)": [2.25], "O13–Mo(s)": [2.06, 2.17, 2.27]}, "own_bonds_Å": {"O1–C2": 1.51, "C2–C4": 1.52, "C4–C6": 1.46, "C6–C8": 1.45, "C8–C9": 1.47, "C2–C11": 1.51, "C9–C11": 1.45, "H10–O13": 1.21}, "bader_charge_e": -2.8, "bader_charges_e": {"O1": -1.04, "C2": 0.39, "C4": -0.24, "C6": -0.16, "C8": -0.47, "C9": -0.52, "C11": -0.2, "O13": -1.12}, "work_function_eV": {"clean": 4.84, "with_it": 4.41}, "d_band_centre_of_the_bonded_atoms_when_clean_eV": -0.21, "largest_move_of_a_slab_atom_Å": 0.16, "wavenumbers_cm-1": "1474i 128 179 204 269 296 325 342 365 409 459 460 483 485 538 603 620 678 758 776 822 832 865 933 958 1059 1086 1121 1199 1214 1229 1291 1308 1324 1427 2911 2991 3031 3040", "structure_Å": "O1 0.00 0.00 1.71; C2 -1.26 0.07 2.54; H3 -0.88 0.00 3.58; C4 -1.85 1.43 2.24; H5 -1.26 2.26 2.66; C6 -3.29 1.66 2.23; H7 -3.71 2.60 2.60; C8 -4.12 0.61 1.67; C9 -3.52 -0.73 1.68; H10 -4.40 -2.02 1.82; C11 -2.20 -1.05 2.20; H12 -2.07 -1.99 2.75; O13 -4.95 -3.01 1.39; Mo(s) 0.74 -1.24 0.13; Mo(s) -0.17 1.37 0.13; Mo(s) -2.80 1.43 0.07; Mo(s) -4.82 -1.20 0.02; Mo(s) -5.59 1.28 0.11; Mo(s) -1.98 -1.37 -0.02; Mo(s) -6.52 -3.74 0.08; Mo(s) -3.73 -3.92 0.01"}}, "run_times": ["a search for a fragment's poses with the learned potential PET-MAD (76 atoms): 346 s on 16 vCPUs (AMD EPYC).", "a search for a step's saddles with the learned potential PET-MAD (77 atoms): 798 s on 16 vCPUs (AMD EPYC).", "rev-vdW-DF2 search for a saddle and its ends in our DFT code, with the learned potential PET-MAD choosing the steps, 2 runs (77 atoms): 244 to 989 s each on 16 vCPUs (AMD EPYC).", "rev-vdW-DF2 relaxation of a slab in our DFT code (64 atoms): 29 s on 16 vCPUs (AMD EPYC).", "rev-vdW-DF2 single point on a slab in our DFT code, with a search for lower electronic states, 3 runs (64 to 77 atoms): 19 to 274 s each on 16 vCPUs (AMD EPYC).", "r²SCAN+rVV10 single point on a slab in our DFT code, with a search for lower electronic states, 2 runs (64 to 77 atoms): 123 to 143 s each on 16 vCPUs (AMD EPYC).", "optB88-vdW single point on a slab in our DFT code, with a search for lower electronic states, 2 runs (64 to 77 atoms): 37 to 64 s each on 16 vCPUs (AMD EPYC).", "RPBE single point on a slab in our DFT code, with a search for lower electronic states, 2 runs (64 to 77 atoms): 32 to 33 s each on 16 vCPUs (AMD EPYC).", "searches for saddles and their ends with a learned potential, and not DFT (77 atoms): 21 s on one shared H100.", "rev-vdW-DF2 force constants of an adsorbate by finite differences in our DFT code, 3 runs (77 atoms): 431 to 631 s each on 16 vCPUs (AMD EPYC)."]}